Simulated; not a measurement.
{"formula": "V2CoPt6", "space_group": "Fmmm", "property": "plasma frequency and Fermi velocity", "method": {"name": "r²SCAN", "program": "The DFT code and BoltzTraP2 26.3.1", "known_error": "In our tests on 28 metals, its plasma frequencies missed the measured ones by 13% in the median and were mostly too high, most of all in the magnets Fe and FeSn, at 1.7 and 2.6 times the measured."}, "notes": ["BoltzTraP2 interpolated the bands from 2502 irreducible k-points. The sums over the Fermi surface are at 300 K, without spin–orbit coupling. The plasma frequency is Drude's, unscreened. All electrons are taken to have one mean free path λ, which isn't calculated. Correlations that make electrons heavier are left out.", "These are the figures of the magnetic order that is given, and can change much with that order.", "The remaining notes are on the crystal's structure and ground state.", "r²SCAN puts the magnetic metals Cr, Fe and Co too low in energy beside many of their compounds, so one that has been made can seem unstable, most of all where that element is among its competing phases.", "r²SCAN can give a metal moments that are too large, or that the real one lacks, and can choose the wrong order."], "structure": {"cell": {"a": 3.866, "b": 11.538, "c": 11.613}, "sites": [["V", "8i", 0, 0, 0.3388], ["Co", "4a", 0, 0, 0], ["Pt", "8h", 0, 0.3416, 0], ["Pt", "16m", 0, 0.1547, 0.1674]], "relaxed_in": "r²SCAN", "starting_structure": "a calculated one from the Alexandria database"}, "values": {"plasma_frequency_eV": 3.83, "rms_fermi_velocity_1e5_m_per_s": 3.35, "resistivity_times_mean_free_path_1e-16_ohm_m2": 13.3, "lowest_plasma_frequency_eV": 2.33, "highest_plasma_frequency_eV": 4.49, "resistivity_times_mean_free_path_along_best_axis_1e-16_ohm_m2": 10.2, "resistivity_times_mean_free_path_along_worst_axis_1e-16_ohm_m2": 25.7}, "ground_state": {"method": "r²SCAN", "program": "dft", "energy_above_hull_meV_per_atom": 4, "magnetic_order": "antiferromagnetic"}, "notes_on_the_results": {"notes": ["The plasma frequency is 4.49 eV along a, 4.28 along c and 2.33 along b, with a root mean square of 3.83. On their own k-mesh, these sums have 0.72 states per eV and atom at the Fermi level.", "The resistivity times λ is 10.2 × 10⁻¹⁶ Ω m² along a, 11.2 along c and 25.7 along b, with a harmonic mean of 13.3."]}, "run_times": {"this_property": ["r²SCAN single point with band energies, 24 runs (18 atoms, 324 k-points, spin-polarised): from 28 s (bands at 66 k-points) to 2.3 min (bands at 312 k-points) on 16 vCPUs, summing to 28 min.", "BoltzTraP2, band interpolation and Boltzmann transport, 5 runs (18 atoms, 26 bands): from 7 s (66 irreducible k-points) to 56 s (2,502 irreducible k-points) on 4 vCPUs (AMD EPYC), summing to 92 s.", "Together these used 7.7 vCPU-hours."]}}